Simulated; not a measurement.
{"formula": "Ni9PdSb2", "space_group": "P4/mmm", "property": "plasma frequency and Fermi velocity", "method": {"name": "r²SCAN", "program": "The DFT code and BoltzTraP2 26.3.1", "known_error": "In our tests on 28 metals, its plasma frequencies missed the measured ones by 13% in the median and were mostly too high, most of all in the magnets Fe and FeSn, at 1.7 and 2.6 times the measured."}, "notes": ["BoltzTraP2 interpolated the bands from 860 irreducible k-points. The sums over the Fermi surface are at 300 K, without spin–orbit coupling. The plasma frequency is Drude's, unscreened. All electrons are taken to have one mean free path λ, which isn't calculated. Correlations that make electrons heavier are left out.", "These are the figures of the magnetic order that is given, and can change much with that order.", "The remaining notes are on the crystal's structure and ground state.", "r²SCAN can give a metal moments that are too large, or that the real one lacks, and can choose the wrong order."], "structure": {"cell": {"a": 3.669, "c": 10.962}, "sites": [["Ni", "1a", 0, 0, 0], ["Ni", "2e", 0, 0.5, 0.5], ["Ni", "2g", 0, 0, 0.3351], ["Ni", "4i", 0, 0.5, 0.1621], ["Pd", "1c", 0.5, 0.5, 0], ["Sb", "2h", 0.5, 0.5, 0.3273]], "relaxed_in": "r²SCAN", "starting_structure": "a calculated one from the Alexandria database"}, "values": {"plasma_frequency_eV": 2.73, "rms_fermi_velocity_1e5_m_per_s": 2.16, "resistivity_times_mean_free_path_1e-16_ohm_m2": 17.1, "lowest_plasma_frequency_eV": 2.37, "highest_plasma_frequency_eV": 2.89, "resistivity_times_mean_free_path_along_best_axis_1e-16_ohm_m2": 15.0, "resistivity_times_mean_free_path_along_worst_axis_1e-16_ohm_m2": 23.7, "spin_polarisation_of_current_percent": 3}, "ground_state": {"method": "r²SCAN", "program": "dft", "energy_above_hull_meV_per_atom": 86, "magnetic_order": "ferromagnetic"}, "notes_on_the_results": {"notes": ["The plasma frequency is 2.89 eV in the ab plane and 2.37 along c, with a root mean square of 2.73.", "The resistivity times λ is 15.0 × 10⁻¹⁶ Ω m² in the ab plane and 23.7 along c, with a harmonic mean of 17.1.", "The mean plasma frequency is 1.96 eV for the majority spin and 1.90 eV for the minority spin, which add in squares. In these sums the two spins have 0.14 and 0.61 states per eV and atom, with root-mean-square velocities of 3.58 and 1.67 × 10⁵ m/s. With one relaxation time, the current's spin polarisation is 3%, in favour of the majority spin."]}, "run_times": {"this_property": ["r²SCAN single point with band energies, 9 runs (12 atoms, 784 k-points, spin-polarised): from 26 s (bands at 60 k-points) to 83 s (bands at 320 k-points) on 16 vCPUs (Intel Xeon), summing to 6.7 min.", "BoltzTraP2, band interpolation and Boltzmann transport, 4 runs (12 atoms, 20 bands): from 8 s (355 irreducible k-points) to 16 s (140 irreducible k-points) on 4 vCPUs (Intel Xeon), summing to 45 s.", "Together these used 1.8 vCPU-hours."]}}